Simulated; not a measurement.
{"formula": "NaEuTi2O6", "space_group": "Pmn2_1", "property": "Bader charges", "method": {"name": "r²SCAN, with Bader's analysis of the density", "program": "our DFT code", "known_error": "In our tests on over 100 crystals, our DFT code's and VASP's mean charges of an element differed by 0.01 e in the median, and by about 0.3 e at most, in perchlorates, where our DFT code's match a calculation with all the electrons."}, "notes": ["A Bader charge is not an oxidation state: in a salt it's usually smaller, and in an alloy it also counts how the atoms share the space.", "Our own script averages the atoms' charges, and gives any maximum of the density on a bond between two like atoms of a non-metal or metalloid to those atoms.", "The remaining notes are on the crystal's structure and ground state.", "r²SCAN puts Eu's filled 4f levels too high, which narrows the gap of a compound of divalent Eu or closes it, and its volume can be 5% too small. It also binds trivalent Eu too weakly, by about 0.6 eV for each Eu atom beyond its usual error, in our test against measurement.", "Beside the open 4f shell of trivalent Ce, Eu or Yb, the gap in r²SCAN usually opens at the 4f levels, and was 4 to 8 times too narrow in our tests on five oxides.", "r²SCAN can choose the wrong magnetic order, or give one to a crystal that really has none."], "caution": "The crystal's structure or ground state is in some doubt; see the notes after the results.", "values": {"mean_charges_e": {"Na": 0.89, "Eu": 2.08, "Ti": 2.34, "O": -1.27}, "mean_basin_volumes_Å3": {"Na": 7.8, "Eu": 14.5, "Ti": 6.7, "O": 12.7}}, "structure": {"cell": {"a": 7.655, "b": 5.451, "c": 5.353}, "sites": [["Na", "2a", 0, 0.2239, 0], ["Eu", "2a", 0, 0.7001, 0.496], ["Ti", "4b", 0.2477, 0.2394, 0.4898], ["O", "2a", 0, 0.2655, 0.5651], ["O", "2a", 0, 0.7701, 0.925], ["O", "4b", 0.2102, 0.9476, 0.3058], ["O", "4b", 0.2196, 0.4571, 0.2149]], "relaxed_in": "r²SCAN", "starting_structure": "a calculated one from the Alexandria database"}, "ground_state": {"method": "r²SCAN", "program": "our DFT code", "energy_above_hull_meV_per_atom": 25, "magnetic_order": "ferromagnetic"}, "notes_on_the_results": {"notes": ["The remaining notes are on the crystal's structure and ground state.", "The crystal lies 25 meV per atom above another structure of this formula, one from our own calculations in space group Pmc2_1.", "Its Eu has a moment of about 6 μB, which marks it as trivalent, or nearly so. The real trivalent ion has no moment in its ground state, since its orbital moment, which is left out here, cancels its spin. r²SCAN also puts its one empty majority-spin 4f level at or just above the Fermi level, which closes any real gap or makes it far too narrow."]}, "run_times": {"this_property": ["Our DFT code, r²SCAN single point with Bader charges (20 atoms, 192 k-points, spin-polarised): 2.6 min on 16 vCPUs (Intel Xeon)."]}}